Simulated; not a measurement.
{"formula": "V6SiC3", "space_group": "P2_1/m", "property": "plasma frequency and Fermi velocity", "method": {"name": "r²SCAN", "program": "The DFT code and BoltzTraP2 26.3.1", "known_error": "In our tests on 28 metals, its plasma frequencies missed the measured ones by 13% in the median and were mostly too high, most of all in the magnets Fe and FeSn, at 1.7 and 2.6 times the measured."}, "notes": ["BoltzTraP2 interpolated the bands from 1909 irreducible k-points. The sums over the Fermi surface are at 300 K, without spin–orbit coupling. The plasma frequency is Drude's, unscreened. All electrons are taken to have one mean free path λ, which isn't calculated. Correlations that make electrons heavier are left out."], "values": {"plasma_frequency_eV": 2.65, "rms_fermi_velocity_1e5_m_per_s": 2.3, "resistivity_times_mean_free_path_1e-16_ohm_m2": 17.9, "lowest_plasma_frequency_eV": 2.24, "highest_plasma_frequency_eV": 3.02, "resistivity_times_mean_free_path_along_best_axis_1e-16_ohm_m2": 12.8, "resistivity_times_mean_free_path_along_worst_axis_1e-16_ohm_m2": 26.0}, "structure": {"cell": {"a": 8.692, "b": 2.986, "c": 8.789, "beta": 108.61}, "sites": [["V", "2e", 0.012, 0.25, 0.3831], ["V", "2e", 0.1171, 0.25, 0.9517], ["V", "2e", 0.3478, 0.25, 0.533], ["V", "2e", 0.5802, 0.25, 0.9209], ["V", "2e", 0.7053, 0.25, 0.2477], ["V", "2e", 0.8049, 0.25, 0.7442], ["Si", "2e", 0.4335, 0.25, 0.2997], ["C", "2e", 0.039, 0.25, 0.152], ["C", "2e", 0.3421, 0.25, 0.9162], ["C", "2e", 0.8335, 0.25, 0.5075]], "relaxed_in": "r²SCAN", "starting_structure": "a calculated one from the Alexandria database"}, "ground_state": {"method": "r²SCAN", "program": "dft", "energy_above_hull_meV_per_atom": 91, "magnetic_order": "none"}, "notes_on_the_results": {"notes": ["The plasma frequency is 3.02 eV along b, 2.64 at 2° from [10−1] and 2.24 at 3° from [101], with a root mean square of 2.65. On their own k-mesh, these sums have 0.55 states per eV and atom at the Fermi level.", "The resistivity times λ is 12.8 × 10⁻¹⁶ Ω m² along b, 19.5 at 6° from [10−1] and 26.0 at 7° from [101], with a harmonic mean of 17.9."]}, "run_times": {"this_property": ["r²SCAN single point with band energies, 8 runs (20 atoms, 210 k-points): from 20 s (bands at 110 k-points) to 61 s (bands at 955 k-points) on 16 vCPUs (AMD EPYC), summing to 5.2 min.", "BoltzTraP2, band interpolation and Boltzmann transport, 4 runs (20 atoms, 12 bands): from 4 s (110 irreducible k-points) to 20 s (1,909 irreducible k-points) on 4 vCPUs (AMD EPYC), summing to 34 s.", "Together these used 85 vCPU-minutes."]}}